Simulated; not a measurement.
{"formula": "CaMg9Au3", "space_group": "C2/m", "property": "Bader charges", "method": {"name": "r²SCAN, with Bader's analysis of the density", "program": "our DFT code", "known_error": "In our tests on over 100 crystals, our DFT code's and VASP's mean charges of an element differed by 0.01 e in the median, and by about 0.3 e at most, in perchlorates, where our DFT code's match a calculation with all the electrons."}, "notes": ["Sites are numbered by element in the order of the structure's list, and are given only where an element's atoms differ by 0.05 e or more.", "A Bader charge is not an oxidation state: in a salt it's usually smaller, and in an alloy it also counts how the atoms share the space.", "Our own script averages the atoms' charges, and gives any maximum of the density on a bond between two like atoms of a non-metal or metalloid to those atoms.", "Electrons between the atoms, as in an electride, count as an atom's unless the density has a maximum there.", "The values leave out spin–orbit coupling."], "values": {"mean_charges_e": {"Ca": 1.33, "Mg": 1.12, "Au": -3.81}, "charges_of_unlike_sites_e": {"Mg1": 0.93, "Mg2": 1.2, "Mg3": 1.1, "Au1": -5.56, "Au2": -2.94}, "mean_basin_volumes_Å3": {"Ca": 16.3, "Mg": 11.1, "Au": 52.0}}, "structure": {"cell": {"a": 5.655, "b": 13.895, "c": 7.504, "beta": 112.48}, "sites": [["Ca", "2a", 0, 0, 0], ["Mg", "2d", 0, 0.5, 0.5], ["Mg", "8j", 0.1152, 0.3899, 0.2122], ["Mg", "8j", 0.1613, 0.1762, 0.3355], ["Au", "2c", 0, 0, 0.5], ["Au", "4e", 0.25, 0.25, 0]], "relaxed_in": "r²SCAN", "starting_structure": "a calculated one from the Alexandria database"}, "ground_state": {"method": "r²SCAN", "program": "our DFT code", "energy_above_hull_meV_per_atom": 81, "magnetic_order": "none"}, "run_times": {"this_property": ["Our DFT code, r²SCAN single point with Bader charges (13 atoms, 375 k-points): 28 s on 16 vCPUs (AMD EPYC)."]}}